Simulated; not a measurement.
{"material": "amorphous SiO₂/largely crystalline HfO₂ with an oxide layer of 75% Po and 25% La", "family": "dipole layers between amorphous silica and largely crystalline hafnia", "design": {"dopant": "La", "codopant": "Po", "share": 75}, "added_cations_1e14_per_cm2": {"La": 1.81, "Po": 5.44}, "method": "Learned potentials made this structure. NEP89 quenched the two films, and PET-MAD relaxed them, and then, with every mass set to 25 u, melted the middle of the stack at 5000 K, held it at 3200 K for 4.5 ps, cooled it to 1400 K in 9 ps and then to 100 K, and relaxed it. r²SCAN at 500 eV (PAW, Γ point, dipole correction) then relaxed it for up to 12 steps, towards 0.12 eV/Å. Atoms tagged 0 stayed where the potentials put them, and those tagged 2 moved as one body. The undoped stacks' and crystalline oxides' values were calculated beforehand in the DFT code, with the same PAW files. A threshold shift is the vacuum step of a blank, which is the same stack with a layer of HfO₂, less this stack's.", "check_against_measurements": "This method missed its check: for six elements, differences between mean shifts were 0.32 V off, where 0.25 was allowed and predicting no change gives 0.44. That supports a large change's direction, and not its size. The other quantities are unchecked. No measured shift was compared for Po.", "limits": "There is no silicon channel, gate metal or fixed charge, and the layer was put at the interface by hand. The potentials have no explicit long-range electrostatics. PET-MAD's energies favour large dipoles more than r²SCAN's do, so it probably exaggerates differences between layers. The slab's free faces can set its gap. The melt's height is fixed by an assumed volume for each oxide, which the added thickness mostly repeats.", "note": "This is one small glass. Its step scatters from glass to glass by 0.6 to 1.2 V, depending on the layer, so only the mean of many is a prediction. A state's shares are as the DFT code divides it among the atoms, and another division would give other shares.", "zero_of_the_shifts": "The blank only adds HfO₂ to HfO₂, which should shift nothing, yet its vacuum step lies 0.26 ± 0.05 V from that of the stack with no layer, for an unknown cause. So the zero of these shifts is unsure by about that much, and those from the blank were mostly more negative than the measured ones.", "threshold_shift_of_all_cells_V": {"mean": -0.697, "standard_error": 0.066, "cells": 127, "mean_from_the_stack_with_no_layer": -0.438}, "r2SCAN": {"vacuum_step_hafnia_less_silica_eV": 0.055, "slab_gap_eV": 2.8, "highest_filled_state_shares": {"O": 0.95, "Si": 0.0, "Hf": 0.05, "Po": 0.0, "La": 0.0}, "lowest_empty_state_shares": {"O": 0.5, "Si": 0.02, "Hf": 0.01, "Po": 0.47, "La": 0.0}, "threshold_shift_V": -1.157, "largest_force_left_eV_per_angstrom": 0.342, "dopants": {"La": {"effective_coordination_number": 5.61, "oxygen_bond_angstrom": 2.453, "share_of_its_oxygens_on_Si": 0.29, "share_of_its_oxygens_on_Hf": 0.79}, "Po": {"effective_coordination_number": 3.57, "oxygen_bond_angstrom": 2.069, "share_of_its_oxygens_on_Si": 0.4, "share_of_its_oxygens_on_Hf": 0.55}}, "Si_O_Si_bridges": 40, "oxygens_on_one_Si": 17, "O_O_bonds": 0}, "structure_from_the_learned_potentials": {"cell_angstrom": [10.5, 10.5, 29.0], "elements": "O Si O Si O O Si Si O Si O Si O O O O Si O O O O Si Si O O O Si O O O O O Si O O O O Si O O O O Si O O Si Si Si O O O Si O O Si O O O O O O Si Si O O O O O Si Si Si Si O O O O O Hf O Hf O Hf O O O O Hf O O O Hf O O O Hf Hf O O O O O Hf O O O Hf O O O O O Hf Hf Hf Hf Hf Hf O O Hf O O O O Hf Hf O Hf O O Hf O Hf O O O O Hf Hf Hf O O O O Po O O Po O O O La O O O La O O Po O Po O Po O Po O O", "tags": "11000111100000111010100001100110101010001001010000001100100111111111110012121112111122121221121111122122122212211212212221221212222211112212121111111111111111111111111", "positions_angstrom": [[3.463, 7.475, 15.268], [5.802, 2.255, 10.637], [5.775, 4.204, 5.29], [0.482, 7.724, 5.934], [7.397, 4.171, 7.3], [2.795, 3.795, 9.729], [5.62, 9.978, 10.812], [5.302, 7.366, 12.2], [6.302, 3.453, 11.606], [7.151, 4.893, 5.854], [1.87, 5.605, 8.169], [2.647, 4.184, 8.18], [4.549, 8.046, 6.192], [10.038, 4.964, 7.165], [6.802, 2.401, 9.349], [7.48, 5.153, 10.051], [6.578, 6.397, 9.511], [0.224, 9.252, 5.389], [7.708, 7.599, 9.375], [6.677, 8.81, 7.305], [4.319, 2.112, 10.138], [1.114, 0.074, 5.842], [10.056, 5.0, 5.534], [2.691, 8.866, 8.095], [0.391, 0.531, 7.21], [2.728, 1.643, 12.004], [2.622, 2.165, 10.39], [0.072, 7.45, 7.509], [1.223, 1.496, 5.061], [10.366, 6.089, 9.739], [8.954, 6.698, 18.069], [8.544, 4.627, 5.03], [2.723, 9.728, 9.492], [0.797, 4.043, 5.054], [2.334, 0.787, 9.439], [3.434, 2.932, 5.345], [6.786, 9.986, 9.693], [5.918, 7.465, 6.823], [4.088, 4.281, 7.444], [10.306, 6.548, 5.052], [2.597, 9.359, 16.545], [8.363, 1.619, 7.395], [0.286, 5.98, 8.19], [0.982, 2.644, 10.55], [2.669, 10.062, 5.895], [7.78, 4.132, 11.335], [9.507, 0.617, 8.018], [7.537, 9.067, 8.65], [5.611, 6.534, 8.115], [2.092, 7.518, 5.882], [8.942, 9.605, 8.122], [4.738, 3.371, 6.248], [10.266, 0.952, 12.128], [9.719, 0.987, 9.564], [7.131, 2.637, 7.785], [1.788, 3.089, 7.307], [0.421, 0.513, 17.098], [5.706, 2.26, 7.018], [6.842, 6.506, 5.886], [3.556, 8.237, 19.036], [4.236, 9.616, 10.107], [10.084, 1.936, 10.831], [6.477, 6.427, 15.005], [3.704, 7.281, 12.381], [4.431, 6.284, 17.698], [6.14, 6.805, 13.446], [8.242, 4.769, 12.76], [1.746, 8.922, 10.531], [2.205, 8.495, 15.199], [7.113, 1.349, 17.219], [1.808, 2.898, 5.67], [3.081, 8.616, 6.53], [7.064, 1.039, 18.805], [1.854, 9.17, 23.966], [8.854, 5.225, 20.311], [5.354, 9.168, 23.962], [8.957, 0.214, 20.375], [4.406, 8.223, 16.918], [1.771, 0.079, 20.246], [3.605, 2.77, 23.528], [1.698, 5.744, 20.176], [8.128, 8.157, 16.97], [0.833, 6.89, 12.062], [3.571, 3.733, 16.034], [3.607, 4.24, 22.138], [7.106, 4.238, 22.146], [3.258, 3.224, 14.223], [1.863, 6.727, 23.911], [5.451, 10.197, 20.384], [0.104, 4.243, 22.15], [7.104, 2.766, 23.533], [4.894, 9.853, 15.235], [3.712, 4.249, 18.943], [8.854, 6.726, 23.918], [10.442, 2.364, 16.847], [3.596, 6.301, 19.634], [9.232, 8.408, 12.398], [1.329, 3.588, 17.586], [4.633, 1.875, 14.236], [1.858, 3.918, 23.958], [7.108, 1.513, 21.947], [1.44, 0.738, 13.162], [3.613, 6.768, 21.952], [0.097, 1.517, 21.952], [8.92, 3.058, 10.939], [5.357, 5.357, 22.434], [0.102, 9.488, 22.153], [7.107, 6.766, 21.956], [6.626, 8.036, 18.527], [3.603, 9.488, 22.146], [8.852, 3.917, 23.966], [10.249, 6.935, 19.78], [7.239, 6.271, 19.554], [3.606, 8.019, 23.539], [3.657, 10.193, 19.535], [0.104, 8.021, 23.546], [8.854, 5.358, 22.442], [3.222, 1.528, 18.589], [5.356, 1.474, 23.898], [7.104, 8.018, 23.542], [3.603, 1.513, 21.947], [4.737, 10.138, 17.773], [7.106, 9.485, 22.148], [5.356, 6.724, 23.912], [0.056, 10.387, 18.981], [0.103, 2.77, 23.536], [6.769, 4.574, 18.472], [5.355, 0.102, 22.429], [0.106, 6.769, 21.961], [8.852, 9.169, 23.97], [1.853, 0.105, 22.435], [5.352, 3.916, 23.959], [7.375, 9.598, 19.737], [0.815, 7.632, 15.337], [5.399, 5.848, 20.366], [6.255, 7.725, 15.967], [1.853, 1.478, 23.903], [8.853, 0.106, 22.436], [5.037, 4.366, 17.288], [1.857, 5.359, 22.436], [8.789, 9.562, 18.157], [8.85, 1.475, 23.909], [5.731, 2.201, 16.848], [8.346, 2.437, 17.024], [9.74, 7.164, 14.087], [8.784, 8.682, 15.042], [7.292, 0.06, 16.295], [2.085, 3.034, 19.36], [0.628, 8.455, 19.055], [8.567, 7.942, 20.311], [5.553, 6.657, 10.75], [6.918, 10.314, 14.067], [7.964, 1.771, 13.8], [8.088, 6.173, 15.232], [9.966, 3.48, 15.128], [8.242, 2.782, 19.851], [5.761, 5.092, 15.487], [10.255, 2.115, 18.98], [8.046, 3.574, 14.624], [5.844, 8.909, 12.031], [10.291, 8.071, 10.649], [5.982, 0.874, 11.546], [4.0, 0.879, 16.2], [1.696, 2.018, 14.615], [2.531, 5.929, 11.363], [2.769, 4.635, 12.825], [1.975, 9.513, 13.928]]}, "structure_after_r2SCAN": {"cell_angstrom": [10.5, 10.5, 29.0], "elements": "O Si O Si O O Si Si O Si O Si O O O O Si O O O O Si Si O O O Si O O O O O Si O O O O Si O O O O Si O O Si Si Si O O O Si O O Si O O O O O O Si Si O O O O O Si Si Si Si O O O O O Hf O Hf O Hf O O O O Hf O O O Hf O O O Hf Hf O O O O O Hf O O O Hf O O O O O Hf Hf Hf Hf Hf Hf O O Hf O O O O Hf Hf O Hf O O Hf O Hf O O O O Hf Hf Hf O O O O Po O O Po O O O La O O O La O O Po O Po O Po O Po O O", "tags": "11000111100000111010100001100110101010001001010000001100100111111111110012121112111122121221121111122122122212211212212221221212222211112212121111111111111111111111111", "positions_angstrom": [[2.997, 7.852, 15.471], [5.754, 2.338, 10.573], [5.775, 4.204, 5.29], [0.482, 7.724, 5.934], [7.397, 4.171, 7.3], [2.765, 3.841, 9.736], [5.598, 10.046, 10.765], [5.219, 7.501, 12.171], [6.252, 3.529, 11.541], [7.151, 4.893, 5.854], [1.87, 5.605, 8.169], [2.647, 4.184, 8.18], [4.549, 8.046, 6.192], [10.038, 4.964, 7.165], [6.812, 2.408, 9.336], [7.418, 5.176, 9.971], [6.545, 6.443, 9.515], [0.224, 9.252, 5.389], [7.696, 7.618, 9.38], [6.677, 8.81, 7.305], [4.3, 2.164, 10.011], [1.114, 0.074, 5.842], [10.056, 5.0, 5.534], [2.691, 8.866, 8.095], [0.391, 0.531, 7.21], [2.718, 1.569, 11.87], [2.596, 2.177, 10.315], [0.072, 7.45, 7.509], [1.223, 1.496, 5.061], [10.365, 6.114, 9.732], [8.524, 7.375, 18.027], [8.544, 4.627, 5.03], [2.703, 9.781, 9.46], [0.797, 4.043, 5.054], [2.334, 0.837, 9.305], [3.434, 2.932, 5.345], [6.793, 10.01, 9.684], [5.918, 7.465, 6.823], [4.088, 4.281, 7.444], [10.306, 6.548, 5.052], [2.222, 9.887, 16.624], [8.363, 1.619, 7.395], [0.286, 5.98, 8.19], [0.955, 2.659, 10.481], [2.669, 10.062, 5.895], [7.739, 4.217, 11.284], [9.507, 0.617, 8.018], [7.537, 9.067, 8.65], [5.611, 6.534, 8.115], [2.092, 7.518, 5.882], [8.942, 9.605, 8.122], [4.738, 3.371, 6.248], [10.143, 1.124, 12.128], [9.691, 1.004, 9.56], [7.131, 2.637, 7.785], [1.788, 3.089, 7.307], [0.146, 1.142, 17.207], [5.706, 2.26, 7.018], [6.842, 6.506, 5.886], [3.159, 8.736, 19.033], [4.226, 9.664, 10.053], [10.027, 2.024, 10.782], [6.264, 6.765, 15.062], [3.613, 7.457, 12.286], [4.117, 6.748, 17.747], [5.945, 6.923, 13.463], [8.162, 4.941, 12.656], [1.702, 9.009, 10.491], [1.763, 8.896, 15.393], [6.696, 1.836, 17.2], [1.808, 2.898, 5.67], [3.081, 8.616, 6.53], [6.673, 1.628, 18.797], [1.396, 9.878, 23.971], [8.407, 5.908, 20.306], [4.896, 9.876, 23.967], [8.488, 0.848, 20.402], [4.107, 8.682, 16.953], [1.36, 0.822, 20.242], [3.147, 3.479, 23.533], [1.246, 6.368, 20.163], [7.725, 8.871, 16.958], [0.803, 6.978, 12.061], [3.266, 4.141, 16.033], [3.149, 4.948, 22.142], [6.648, 4.947, 22.151], [3.162, 3.574, 14.22], [1.405, 7.435, 23.915], [4.991, 10.824, 20.388], [-0.354, 4.951, 22.154], [6.645, 3.474, 23.537], [4.415, 10.263, 15.29], [3.353, 4.739, 19.035], [8.395, 7.434, 23.922], [10.043, 2.942, 16.956], [3.176, 6.829, 19.642], [9.165, 8.574, 12.289], [1.028, 4.077, 17.656], [4.568, 2.268, 14.248], [1.4, 4.627, 23.963], [6.65, 2.222, 21.951], [1.334, 0.949, 13.106], [3.154, 7.477, 21.957], [-0.362, 2.225, 21.956], [8.89, 3.168, 10.859], [4.899, 6.066, 22.439], [-0.356, 10.197, 22.157], [6.649, 7.475, 21.96], [6.177, 8.684, 18.442], [3.145, 10.196, 22.15], [8.394, 4.626, 23.971], [9.832, 7.566, 19.793], [6.808, 6.905, 19.504], [3.147, 8.728, 23.544], [3.21, 10.674, 19.572], [-0.354, 8.73, 23.55], [8.396, 6.067, 22.447], [2.93, 2.036, 18.587], [4.897, 2.183, 23.903], [6.646, 8.727, 23.547], [3.145, 2.222, 21.951], [4.345, 10.625, 17.826], [6.648, 10.194, 22.152], [4.898, 7.432, 23.916], [-0.4, 11.044, 19.071], [-0.356, 3.479, 23.541], [6.392, 5.079, 18.546], [4.897, 0.81, 22.434], [-0.352, 7.477, 21.965], [8.394, 9.878, 23.975], [1.394, 0.814, 22.44], [4.894, 4.625, 23.964], [6.926, 10.226, 19.759], [0.333, 8.136, 15.654], [4.989, 6.488, 20.367], [5.926, 8.12, 15.894], [1.394, 2.187, 23.908], [8.394, 0.814, 22.44], [4.683, 4.798, 17.34], [1.399, 6.067, 22.441], [8.412, 10.219, 18.178], [8.392, 2.184, 23.914], [5.303, 2.668, 16.893], [7.913, 2.876, 16.82], [9.441, 7.605, 14.213], [8.367, 9.122, 14.944], [6.8, 0.465, 16.348], [1.781, 3.514, 19.408], [0.218, 9.13, 19.18], [8.084, 8.566, 20.259], [5.535, 6.755, 10.752], [6.319, 10.86, 14.057], [7.774, 2.066, 13.824], [7.874, 6.511, 15.201], [9.728, 3.892, 15.118], [7.711, 3.441, 19.942], [5.552, 5.46, 15.621], [9.678, 2.759, 18.982], [7.821, 3.887, 14.56], [5.78, 9.037, 12.035], [10.266, 8.112, 10.66], [5.91, 0.962, 11.487], [3.557, 1.289, 16.328], [1.638, 2.314, 14.448], [2.475, 6.128, 11.276], [2.741, 4.807, 12.667], [1.563, 9.718, 13.986]]}, "run_times": ["melt and quench of 2 cells with the learned potential PET-MAD, 64 runs (167 atoms): 2,121 to 5,614 s each on 4 vCPUs (AMD EPYC, Intel Xeon).", "r²SCAN relaxation, 128 runs (167 atoms): 525 to 2,650 s each on 16 vCPUs (AMD EPYC, Intel Xeon).", "HSE06 single point, 4 runs (167 atoms): 605 to 1,013 s each on 16 vCPUs (AMD EPYC)."]}